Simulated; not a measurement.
{"formula": "Y2O2Se", "space_group": "I4/mmm", "property": "refractive index and optical absorption", "method": {"name": "r²SCAN by independent particles, moved to HSE06's gap, without excitons, local fields, phonons or spin–orbit coupling", "program": "dft", "known_error": "In our tests on 54 crystals with direct gaps over 1.2 eV, it missed the refractive index measured below the gap by 3% on average, while Abbe numbers were about a quarter too high, and absorption near the edge was often only half the measured."}, "notes": ["The onsets share the error of HSE06's gap. In our tests on 150 semiconductors to which it gave 1 to 4 eV, HSE06 missed the measured gap by 0.3 eV on average, and was up to about 1 eV too narrow in ionic ones.", "The remaining notes are on the crystal's structure and ground state.", "The gap in r²SCAN is typically 20 to 30% too narrow, by our tests."], "structure": {"cell": {"a": 3.82, "c": 12.079}, "sites": [["Y", "4e", 0, 0, 0.3429], ["O", "4d", 0, 0.5, 0.25], ["Se", "2a", 0, 0, 0]], "relaxed_in": "r²SCAN", "starting_structure": "a calculated one from the Alexandria database"}, "values": {"refractive_index_at_long_wavelengths": 2.32, "electronic_permittivity": 5.4, "refractive_index_at_589_nm": 2.43, "refractive_index_at_589_nm_by_polarisation": {"across c": 2.52, "along c": 2.26}, "birefringence_at_long_wavelengths": 0.201, "birefringence_at_589_nm": 0.261, "abbe_number": 16, "onset_of_direct_absorption_at_1_per_μm_eV": 3.46, "onset_above_band_gap_eV": 0.5, "onset_of_direct_absorption_at_10_per_μm_eV": 3.53, "direct_absorption_at_589_nm_per_μm": 0, "efficiency_of_an_ideal_solar_cell_0.5_μm_thick_by_direct_absorption_percent": 1.2}, "ground_state": {"method": "r²SCAN", "program": "dft", "energy_above_hull_meV_per_atom": 45, "magnetic_order": "none"}, "notes_on_the_results": {"notes": ["Every transition is moved up by 0.37 eV, which makes the least direct gap 3.46 eV, as in HSE06. The band gap in HSE06 is 2.96 eV, and without phonons nothing is absorbed between the two.", "The transition across r²SCAN's least direct gap, at Γ, is allowed: its Kane energy 2|p|²/m is 5.93 eV, as a mean over polarisations (8.9 across c and 0.00 along c). That is summed over the 2 transitions within about 0.03 eV of the lowest.", "Some polarisation reaches 1 per μm at 3.46 eV, and at 4.15 eV all of them do, a spread of 0.69 eV. By axis, it is first reached at 3.46 eV across c and 4.15 eV along c.", "Up to 10 eV, the mean ε₂, smoothed by 0.1 eV, has peaks of 7.2 at 5.7 eV and 8.5 at 6.6 eV.", "Sunlight (AM1.5G) offers 2.1 mA/cm² above the band gap of 2.96 eV, of which a film 500 nm thick on a mirror, with no reflection at its front, absorbs 0.5 by direct transitions. With only the radiative loss of a perfect absorber with that gap, a film's efficiency would be 1.2%. With so indirect a gap a real film also absorbs with a phonon's help, as silicon does, and could be far more efficient.", "The remaining notes are on the crystal's structure and ground state.", "The crystal lies 45 meV per atom above another structure of this formula, one from the Materials Project in space group P-3m1."]}, "run_times": {"this_property": ["HSE06 single point with band energies (5 atoms, 147 k-points, bands at 5 k-points): 17 s on 16 vCPUs (AMD EPYC).", "r²SCAN single point with independent-particle optics (5 atoms, 200 k-points, 100-point k-mesh for the optics, 54 bands, k·p interpolation between the k-points): 17 s on 4 vCPUs (Intel Xeon).", "r²SCAN single point with independent-particle optics (5 atoms, 200 k-points, 1 k-point for the optics, 20 empty bands): 6 s on 4 vCPUs (Intel Xeon).", "Together these used 6.1 vCPU-minutes."]}}